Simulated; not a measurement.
{"series": "added X (3.4 per nm², or 1/4 for each (1×1) cell of the unreconstructed face), on bare Au(111)", "what_changes": "the halogen X", "about": "These values are gathered from the members' own records, and the series may have further members that aren't given here. A pair of members is compared in the methods that have both. The methods disagree on it if two put it in opposite orders, each by more than any stated margin, and it's otherwise too close to tell if one is within that margin. Signs are counted likewise. A percentage is null where the mean size is within the margin. Agreement between methods doesn't show that they're right.", "quantities": [{"quantity": "the mean energy of 1/2 X₂(g) → X(surface), in eV", "methods_and_checks": ["r²SCAN+rVV10, on the lowest structures that a search on learned potentials and DFT's relaxations found. A mean or a change counts from the starting surface. RPBE and rev-vdW-DF2 are single points on the r²SCAN+rVV10 structures and lattice, and of those only rev-vdW-DF2 has dispersion. The cell keeps the untreated lattice, so a modified layer can be strained. Energies have no zero-point, thermal or spin–orbit terms, and none is a barrier. Against measurements, r²SCAN+rVV10 overbound atoms on metals by a mean 12% of their bonds (28% for halogens), where RPBE erred by 5%, and its shifts of levels were off by 38%. Both missed our marks."], "members": [{"member": "F", "note": "The added atoms lie on the surface, and break none of its back bonds.", "r²SCAN+rVV10": -1.98, "RPBE": -1.31, "rev-vdW-DF2": -1.69}, {"member": "Cl", "note": "The added atoms lie on the surface, and break none of its back bonds.", "r²SCAN+rVV10": -1.3, "RPBE": -0.52, "rev-vdW-DF2": -1.03}], "agreement": {"margin": 0.03, "all methods": {"on_each_member's_sign": {"agree": 2, "disagree": 0}, "on_each_pair's_order": {"agree": 1, "disagree": 0}}, "RPBE against r²SCAN+rVV10": {"on_each_member's_sign": {"agree": 2, "disagree": 0}, "on_each_pair's_order": {"agree": 1, "disagree": 0}, "mean_difference": 0.725, "mean_absolute_difference_as_percent_of_the_mean_size": 44.2, "mean_absolute_difference_in_changes_between_members_as_percent_of_their_mean_size": 16.2}, "rev-vdW-DF2 against r²SCAN+rVV10": {"on_each_member's_sign": {"agree": 2, "disagree": 0}, "on_each_pair's_order": {"agree": 1, "disagree": 0}, "mean_difference": 0.28, "mean_absolute_difference_as_percent_of_the_mean_size": 17.1, "mean_absolute_difference_in_changes_between_members_as_percent_of_their_mean_size": 2.9}}}, {"quantity": "the change of the work function, in eV", "methods_and_checks": ["r²SCAN+rVV10, on the lowest structures that a search on learned potentials and DFT's relaxations found. A mean or a change counts from the starting surface. RPBE and rev-vdW-DF2 are single points on the r²SCAN+rVV10 structures and lattice, and of those only rev-vdW-DF2 has dispersion. The cell keeps the untreated lattice, so a modified layer can be strained. Energies have no zero-point, thermal or spin–orbit terms, and none is a barrier. Against measurements, r²SCAN+rVV10 overbound atoms on metals by a mean 12% of their bonds (28% for halogens), where RPBE erred by 5%, and its shifts of levels were off by 38%. Both missed our marks."], "members": [{"member": "F", "r²SCAN+rVV10": 0.94, "RPBE": 0.9, "rev-vdW-DF2": 0.89}, {"member": "Cl", "r²SCAN+rVV10": 0.54, "RPBE": 0.54, "rev-vdW-DF2": 0.43}], "agreement": {"margin": 0.03, "all methods": {"on_each_member's_sign": {"agree": 2, "disagree": 0}, "on_each_pair's_order": {"agree": 1, "disagree": 0}}, "RPBE against r²SCAN+rVV10": {"on_each_member's_sign": {"agree": 2, "disagree": 0}, "on_each_pair's_order": {"agree": 1, "disagree": 0}, "mean_difference": -0.02, "mean_absolute_difference_as_percent_of_the_mean_size": 2.7, "mean_absolute_difference_in_changes_between_members_as_percent_of_their_mean_size": 10.0}, "rev-vdW-DF2 against r²SCAN+rVV10": {"on_each_member's_sign": {"agree": 2, "disagree": 0}, "on_each_pair's_order": {"agree": 1, "disagree": 0}, "mean_difference": -0.08, "mean_absolute_difference_as_percent_of_the_mean_size": 10.8, "mean_absolute_difference_in_changes_between_members_as_percent_of_their_mean_size": 15.0}}}, {"quantity": "the energy to take off Au(g), in eV", "methods_and_checks": ["r²SCAN+rVV10. Each value is one local removal from the lowest structure that a search found, with ligands from within 5 Å. What stays behind was only relaxed, so a value is an upper bound, and can jump by several eV between members with the atom that was within reach and how well its hole heals. All the methods share those structures, so their agreement doesn't make such a jump a trend in etching. None has been checked against a measurement. RPBE and rev-vdW-DF2 are single points on the r²SCAN+rVV10 structures and lattice, and of those only rev-vdW-DF2 has dispersion. The cell keeps the untreated lattice, so a modified layer can be strained. Energies have no zero-point, thermal or spin–orbit terms, and none is a barrier."], "members": [{"member": "F", "note": "Bonds cut: 8 Au–Au and 1 Au–F.", "r²SCAN+rVV10": 4.2, "RPBE": 2.49, "rev-vdW-DF2": 3.64}, {"member": "Cl", "note": "Bonds cut: 8 Au–Au and 1 Au–Cl.", "r²SCAN+rVV10": 4.02, "RPBE": 2.32, "rev-vdW-DF2": 3.49}], "agreement": {"margin": 0.03, "all methods": {"on_each_member's_sign": {"agree": 2, "disagree": 0}, "on_each_pair's_order": {"agree": 1, "disagree": 0}}, "RPBE against r²SCAN+rVV10": {"on_each_member's_sign": {"agree": 2, "disagree": 0}, "on_each_pair's_order": {"agree": 1, "disagree": 0}, "mean_difference": -1.7, "mean_absolute_difference_as_percent_of_the_mean_size": 41.5, "mean_absolute_difference_in_changes_between_members_as_percent_of_their_mean_size": 5.6}, "rev-vdW-DF2 against r²SCAN+rVV10": {"on_each_member's_sign": {"agree": 2, "disagree": 0}, "on_each_pair's_order": {"agree": 1, "disagree": 0}, "mean_difference": -0.545, "mean_absolute_difference_as_percent_of_the_mean_size": 13.3, "mean_absolute_difference_in_changes_between_members_as_percent_of_their_mean_size": 16.7}}}, {"quantity": "the energy to take off AuX(g), in eV", "methods_and_checks": ["r²SCAN+rVV10. Each value is one local removal from the lowest structure that a search found, with ligands from within 5 Å. What stays behind was only relaxed, so a value is an upper bound, and can jump by several eV between members with the atom that was within reach and how well its hole heals. All the methods share those structures, so their agreement doesn't make such a jump a trend in etching. None has been checked against a measurement. RPBE and rev-vdW-DF2 are single points on the r²SCAN+rVV10 structures and lattice, and of those only rev-vdW-DF2 has dispersion. The cell keeps the untreated lattice, so a modified layer can be strained. Energies have no zero-point, thermal or spin–orbit terms, and none is a barrier."], "members": [{"member": "F", "note": "Bonds cut: 8 Au–Au and 2 Au–F. It had 1 of its 1 ligand already.", "r²SCAN+rVV10": 4.06, "RPBE": 1.95, "rev-vdW-DF2": 3.34}, {"member": "Cl", "note": "Bonds cut: 8 Au–Au and 2 Au–Cl. It had 1 of its 1 ligand already.", "r²SCAN+rVV10": 3.79, "RPBE": 1.66, "rev-vdW-DF2": 3.15}], "agreement": {"margin": 0.03, "all methods": {"on_each_member's_sign": {"agree": 2, "disagree": 0}, "on_each_pair's_order": {"agree": 1, "disagree": 0}}, "RPBE against r²SCAN+rVV10": {"on_each_member's_sign": {"agree": 2, "disagree": 0}, "on_each_pair's_order": {"agree": 1, "disagree": 0}, "mean_difference": -2.12, "mean_absolute_difference_as_percent_of_the_mean_size": 54.0, "mean_absolute_difference_in_changes_between_members_as_percent_of_their_mean_size": 7.4}, "rev-vdW-DF2 against r²SCAN+rVV10": {"on_each_member's_sign": {"agree": 2, "disagree": 0}, "on_each_pair's_order": {"agree": 1, "disagree": 0}, "mean_difference": -0.68, "mean_absolute_difference_as_percent_of_the_mean_size": 17.3, "mean_absolute_difference_in_changes_between_members_as_percent_of_their_mean_size": 29.6}}}, {"quantity": "the energy to take off AuX₃(g), in eV", "methods_and_checks": ["r²SCAN+rVV10. Each value is one local removal from the lowest structure that a search found, with ligands from within 5 Å. What stays behind was only relaxed, so a value is an upper bound, and can jump by several eV between members with the atom that was within reach and how well its hole heals. All the methods share those structures, so their agreement doesn't make such a jump a trend in etching. None has been checked against a measurement. RPBE and rev-vdW-DF2 are single points on the r²SCAN+rVV10 structures and lattice, and of those only rev-vdW-DF2 has dispersion. The cell keeps the untreated lattice, so a modified layer can be strained. Energies have no zero-point, thermal or spin–orbit terms, and none is a barrier."], "members": [{"member": "F", "note": "Bonds cut: 7 Au–Au and 8 Au–F. It had 1 of its 3 ligands, and took 2 from other atoms.", "r²SCAN+rVV10": 4.62, "RPBE": 1.93, "rev-vdW-DF2": 3.68}, {"member": "Cl", "note": "Bonds cut: 8 Au–Au and 8 Au–Cl. It had 1 of its 3 ligands, and took 2 from other atoms.", "r²SCAN+rVV10": 4.95, "RPBE": 1.89, "rev-vdW-DF2": 4.01}], "agreement": {"margin": 0.03, "all methods": {"on_each_member's_sign": {"agree": 2, "disagree": 0}, "on_each_pair's_order": {"agree": 0, "disagree": 1}}, "RPBE against r²SCAN+rVV10": {"on_each_member's_sign": {"agree": 2, "disagree": 0}, "on_each_pair's_order": {"agree": 0, "disagree": 1}, "mean_difference": -2.88, "mean_absolute_difference_as_percent_of_the_mean_size": 60.1, "mean_absolute_difference_in_changes_between_members_as_percent_of_their_mean_size": 112.1}, "rev-vdW-DF2 against r²SCAN+rVV10": {"on_each_member's_sign": {"agree": 2, "disagree": 0}, "on_each_pair's_order": {"agree": 1, "disagree": 0}, "mean_difference": -0.94, "mean_absolute_difference_as_percent_of_the_mean_size": 19.6, "mean_absolute_difference_in_changes_between_members_as_percent_of_their_mean_size": 0.0}}}]}